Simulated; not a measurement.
{"formula": "Tl3PO4", "space_group": "P6_3", "property": "electronic permittivity and Born charges", "method": {"name": "HSE06 perturbation theory, with the ions held, on the structure from r²SCAN", "program": "dft", "known_error": "In our tests of HSE06 on 19 crystals without moments, the electronic permittivity was typically 2% from the measured one, and at worst 35% too low."}, "notes": ["The indices and the reflectance, at normal incidence, hold well below the gap and above the vibrations, and the polarisability is by Clausius and Mossotti's relation. A single permittivity is a mean over directions, and the single index and the reflectance follow from the mean electronic permittivity. The principal indices are listed lowest first, and the birefringence is their spread.", "Tensors have x along a and y in the plane of a and b, and a Born tensor is that of the atom at its site's listed position, with a row for each direction of the field. An element's sites are numbered in the structure's order.", "The structure's stability wasn't tested in HSE06.", "The values leave out spin–orbit coupling.", "The remaining notes are on the crystal's structure and ground state.", "The gap in r²SCAN is typically 20 to 30% too narrow, by our tests.", "With spin–orbit coupling a gap in r²SCAN is usually too narrow, so it needn't be nearer the real one than the gap without."], "values": {"electronic_permittivity": 4.11, "refractive_index": 2.03, "principal_refractive_indices": [2.008, 2.008, 2.065], "birefringence": 0.056, "reflectance_below_the_gap": 0.115, "electronic_polarisability_Å3_per_formula_unit": 19.5, "electronic_permittivity_tensor": [[4.03, 0, 0], [0, 4.03, 0], [0, 0, 4.26]], "born_charges_e": [{"site": "Tl", "mean": 1.77, "tensor": [[1.76, 0, 0], [-0.01, 1.87, -0.11], [-0.03, -0.03, 1.67]]}, {"site": "P", "mean": 3.69, "tensor": [[3.54, 0.23, 0], [-0.23, 3.54, 0], [0, 0, 3.97]]}, {"site": "O1", "mean": -2.34, "tensor": [[-2.04, -0.09, 0], [0.09, -2.04, 0], [0, 0, -2.93]]}, {"site": "O2", "mean": -2.22, "tensor": [[-2.64, -0.39, 0.21], [-0.28, -1.99, 0.59], [0.08, 0.72, -2.02]]}]}, "structure": {"cell": {"a": 8.527, "c": 5.088}, "sites": [["Tl", "6c", 0.0904, 0.3594, 0], ["P", "2b", "1/3", "2/3", 0.4871], ["O", "2b", "1/3", "2/3", 0.1794], ["O", "6c", 0.1383, 0.5374, 0.5829]], "relaxed_in": "r²SCAN", "starting_structure": "a calculated one from the Materials Project"}, "ground_state": {"method": "r²SCAN", "program": "dft", "energy_above_hull_meV_per_atom": 0, "magnetic_order": "none"}, "run_times": {"this_property": ["HSE06 single point (16 atoms, 12 k-points): 12 s on 16 vCPUs (AMD EPYC).", "HSE06 DFPT permittivity and Born charges with their ground state (16 atoms, 12 k-points, further k-points of its own for the field's response): 67 s on 16 vCPUs (AMD EPYC).", "Together these used 21 vCPU-minutes."]}}